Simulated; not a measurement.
{"formula": "PdCu4Zn4", "space_group": "I4/mmm", "property": "optical response and colour of a metal", "method": {"name": "r²SCAN", "program": "dft", "known_error": "In our tests on 21 metals, its reflectance near 633 nm missed the measured one by 4 percentage points in the median, but by 19 to 28 in copper, TiN and AuAl₂, and in an earlier test by 38 in VN."}, "notes": ["The spectrum is that of independent particles, without local fields or spin–orbit coupling. The free electrons' damping isn't calculated, but taken as 0.1 eV. The transitions between bands are smeared by 0.1 eV, and their lifetimes, which would smooth peaks and dips, are left out.", "A reflectance is a flat surface's at normal incidence, and the colour is that of its mirror reflection in daylight. They and ε are means over polarisations. The film is free-standing and has that mean ε, and the sunlight is AM1.5G. The sphere is far smaller than the wavelength, and a value for a range is a mean over photon energy. The dip is the lowest clear local minimum from 390 to 750 nm, and its place is only rough.", "r²SCAN puts the filled d bands of Cu too high, so any transitions from them begin too low, in a true metal by some tenths of an eV.", "The lowest plasmon is taken as the first energy at which ε₁ rises through zero with an ε₂ under 2, or under 5 if that zero is sharp. The strongest peak of energy loss can lie far higher. Over 8 eV ε₁ often grazes zero, so the plasmon can be many eV wide, and another zero could have counted. Its energy hasn't been tested against measurement."], "values": {"unscreened_plasma_energy_of_free_electrons_eV": 8.51, "least_unscreened_plasma_energy_over_polarisations_eV": 8.32, "polarisation_of_plasmon_and_onset": "none, as they are those of the mean ε", "lowest_plasmon_eV": 11.47, "interband_onset_eV": null, "reflectance_percent": {"450 nm": 46, "550 nm": 70, "633 nm": 85, "650 nm": 87}, "permittivity_at_633_nm": {"ε1": -14, "ε2": 4.7}, "dip_in_reflectance": {"wavelength_nm": 480, "reflectance_percent": 45}, "interband_ε2": {"0.5 eV": 45, "0.75 eV": 18, "1 eV": 8.4, "1.25 eV": 4.5, "1.5 eV": 3.5, "2 eV": 3.7, "3 eV": 10, "5 eV": 6.1}, "plasmonic_quality_−ε1/ε2_at_633_nm": 3.0, "colour_CIELAB": {"L*": 87, "a*": 8, "b*": 22, "C*": 24}, "sunlight_absorbed_by_an_opaque_piece_percent": 19, "daylight_through_a_10_nm_film_percent": 52, "width_of_hyperbolic_range_eV": 0.0, "absorption_of_a_small_sphere_in_water_um2_per_um3": {"400 to 700 nm": 26, "700 to 1350 nm": 1.0}, "mean_interband_ε2_from_800_to_2500_nm": 13}, "structure": {"cell": {"a": 7.924, "c": 3.654}, "sites": [["Pd", "2a", 0, 0, 0], ["Cu", "8i", 0.3401, 0, 0], ["Zn", "8h", 0.3306, 0.3306, 0]], "relaxed_in": "r²SCAN", "starting_structure": "a calculated one from the Alexandria database"}, "ground_state": {"method": "r²SCAN", "program": "dft", "energy_above_hull_meV_per_atom": 35, "magnetic_order": "none"}, "notes_on_the_results": {"notes": ["The free electrons' plasma energy is 8.51 eV (8.3 across c and 8.9 along c). With the transitions between bands, the lowest plasmon lies at 11.47 eV, where the mean ε₁ rises through zero and ε₂, with the free electrons' part, is 1.8.", "Up to 8 eV, the mean ε₂ of the transitions between bands has a local peak of 10 at 3.1 eV. It is already over 1 at 0.3 eV, the lowest energy that is looked at, so no onset is given. A clear window, in which it stays under 1 just above the plasmon, is looked for only where the plasmon lies under 5 eV.", "At 633 nm, depending on the polarisation, it reflects 83% across c and 90% along c, a contrast of 7 points.", "Between 0.5 and 5 eV, a small sphere of it in water absorbs with its most prominent peak at 2.37 eV, where its cross-section for each volume is 46 μm² per μm³ and ε is −4.1 + 5.5i for the polarisation that absorbs most. By 5 eV that cross-section has risen further, to 86. The sphere's plasmon needs ε₁ near −3.5 and a small ε₂."]}, "run_times": {"this_property": ["r²SCAN single point with independent-particle optics (9 atoms, 648 k-points, 116 bands, k·p interpolation between the k-points): 98 s on 4 vCPUs (AMD EPYC)."]}}